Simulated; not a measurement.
{"formula": "CdSnP14", "space_group": "Pnma", "property": "refractive index and optical absorption", "method": {"name": "r²SCAN by independent particles, moved to HSE06's gap, without excitons, local fields, phonons or spin–orbit coupling", "program": "dft", "known_error": "In our tests on 54 crystals with direct gaps over 1.2 eV, it missed the refractive index measured below the gap by 3% on average, while Abbe numbers were about a quarter too high, and absorption near the edge was often only half the measured."}, "notes": ["The onsets share the error of HSE06's gap. In our tests on 150 semiconductors to which it gave 1 to 4 eV, HSE06 missed the measured gap by 0.3 eV on average, and was up to about 1 eV too narrow in ionic ones.", "The remaining notes are on the crystal's structure and ground state.", "The gap in r²SCAN is typically 20 to 30% too narrow, by our tests."], "structure": {"cell": {"a": 13.253, "b": 9.841, "c": 11.062}, "sites": [["Cd", "4c", 0.1792, 0.25, -0.0044], ["Sn", "4c", 0.3315, 0.25, 0.6002], ["P", "4c", 0.0267, 0.25, 0.8372], ["P", "4c", 0.0904, 0.25, 0.393], ["P", "4c", 0.3281, 0.25, 0.8439], ["P", "4c", 0.452, 0.25, 0.2237], ["P", "8d", 0.024, 0.5758, 0.8473], ["P", "8d", 0.0594, 0.082, 0.7115], ["P", "8d", 0.0808, 0.5784, 0.4102], ["P", "8d", 0.139, 0.0458, 0.1356], ["P", "8d", 0.18, 0.0763, 0.3251]], "relaxed_in": "r²SCAN", "starting_structure": "a calculated one from the Materials Project"}, "values": {"refractive_index_at_long_wavelengths": 3.04, "electronic_permittivity": 9.23, "refractive_index_at_589_nm": 3.46, "refractive_index_at_589_nm_by_polarisation": {"along a": 3.2, "along b": 3.72, "along c": 3.45}, "birefringence_at_long_wavelengths": 0.347, "birefringence_at_589_nm": 0.514, "abbe_number": null, "onset_of_direct_absorption_at_1_per_μm_eV": 2.3, "onset_above_band_gap_eV": 0.28, "onset_of_direct_absorption_at_10_per_μm_eV": 2.65, "direct_absorption_at_589_nm_per_μm": 0, "efficiency_of_an_ideal_solar_cell_0.5_μm_thick_by_direct_absorption_percent": 14.2}, "ground_state": {"method": "r²SCAN", "program": "dft", "energy_above_hull_meV_per_atom": 0, "magnetic_order": "none"}, "notes_on_the_results": {"notes": ["Every transition is moved up by 0.47 eV, which makes the least direct gap 2.14 eV, as in HSE06. The band gap in HSE06 is 2.02 eV, and without phonons nothing is absorbed between the two. The calculated cell is nearly 3 copies of a smaller one, whose bands it folds together, so the least direct gap here may be an indirect gap of that smaller cell.", "The transition across r²SCAN's least direct gap, at Γ in this cell's folded zone, is forbidden or nearly so: its Kane energy 2|p|²/m is under 0.01 eV. The first transition at that point whose mean Kane energy is 1 eV or more lies 0.73 eV higher.", "Some polarisation reaches 1 per μm at 2.28 eV, and at 2.43 eV all of them do, a spread of 0.15 eV. By axis, it is first reached at 2.43 eV along a, 2.28 eV along b and 2.31 eV along c.", "Up to 9 eV, the mean ε₂, smoothed by 0.1 eV, has a peak of 16 at 5.6 eV.", "The mean index rises by 0.5943 from 656 to 486 nm, for an Abbe number of 4.1, which doesn't count, since the crystal absorbs at or near those wavelengths.", "Sunlight (AM1.5G) offers 14.1 mA/cm² above the band gap of 2.02 eV, of which a film 500 nm thick on a mirror, with no reflection at its front, absorbs 9.0 by direct transitions. With only the radiative loss of a perfect absorber with that gap, a film's efficiency would be 14.2%."]}, "run_times": {"this_property": ["HSE06 single point with band energies (64 atoms, 4 k-points, bands at 9 k-points): 66 s on 32 vCPUs (AMD EPYC).", "r²SCAN single point with independent-particle optics (64 atoms, 3×3×3 k-mesh, 475 bands, k·p interpolation between the k-points): 1.9 min on 16 vCPUs (AMD EPYC).", "r²SCAN single point with independent-particle optics (64 atoms, 3×3×3 k-mesh, 1 k-point for the optics, 105 empty bands): 51 s on 16 vCPUs (AMD EPYC).", "Together these used 79 vCPU-minutes."]}}